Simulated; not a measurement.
{"formula": "CaYPd4Ga2", "space_group": "P-6m2", "property": "plasma frequency and Fermi velocity", "method": {"name": "r²SCAN", "program": "The DFT code and BoltzTraP2 26.3.1", "known_error": "In our tests on 28 metals, its plasma frequencies missed the measured ones by 13% in the median and were mostly too high, most of all in the magnets Fe and FeSn, at 1.7 and 2.6 times the measured."}, "notes": ["BoltzTraP2 interpolated the bands from 288 irreducible k-points. The sums over the Fermi surface are at 300 K, without spin–orbit coupling. The plasma frequency is Drude's, unscreened. All electrons are taken to have one mean free path λ, which isn't calculated. Correlations that make electrons heavier are left out."], "values": {"plasma_frequency_eV": 5.38, "rms_fermi_velocity_1e5_m_per_s": 6.62, "resistivity_times_mean_free_path_1e-16_ohm_m2": 12.1, "lowest_plasma_frequency_eV": 4.03, "highest_plasma_frequency_eV": 5.94, "resistivity_times_mean_free_path_along_best_axis_1e-16_ohm_m2": 10.1, "resistivity_times_mean_free_path_along_worst_axis_1e-16_ohm_m2": 20.0}, "structure": {"cell": {"a": 4.355, "c": 9.223}, "sites": [["Ca", "1a", 0, 0, 0], ["Y", "1d", "1/3", "2/3", 0.5], ["Pd", "2g", 0, 0, 0.3308], ["Pd", "2h", "1/3", "2/3", 0.1838], ["Ga", "2i", "2/3", "1/3", 0.2534]], "relaxed_in": "r²SCAN", "starting_structure": "a calculated one from the Open Quantum Materials Database"}, "ground_state": {"method": "r²SCAN", "program": "dft", "energy_above_hull_meV_per_atom": 34, "magnetic_order": "none"}, "notes_on_the_results": {"notes": ["The plasma frequency is 5.94 eV in the ab plane and 4.03 along c, with a root mean square of 5.38. On their own k-mesh, these sums have 0.48 states per eV and atom at the Fermi level.", "The resistivity times λ is 10.1 × 10⁻¹⁶ Ω m² in the ab plane and 20.0 along c, with a harmonic mean of 12.1."]}, "run_times": {"this_property": ["r²SCAN single point with band energies, 2 runs (8 atoms, 405 k-points): 21 s (bands at 48 k-points) and 41 s (bands at 108 k-points) on 4 vCPUs.", "r²SCAN single point with band energies, 3 runs (8 atoms, 405 k-points): from 20 s (bands at 320 k-points) to 22 s (bands at 288 k-points) on 16 vCPUs (AMD EPYC), summing to 63 s.", "BoltzTraP2, band interpolation and Boltzmann transport, 3 runs (8 atoms, 5 bands): from 9 s (48 irreducible k-points) to 11 s (288 irreducible k-points) on 4 vCPUs (AMD EPYC), summing to 30 s.", "Together these used 23 vCPU-minutes."]}}